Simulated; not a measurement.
{"formula": "Sn2Se2S", "space_group": "Immm", "property": "optical response and colour of a metal", "method": {"name": "r²SCAN+rVV10", "program": "dft", "known_error": "In our tests on 21 metals, its reflectance near 633 nm missed the measured one by 4 percentage points in the median, but by 19 to 28 in copper, TiN and AuAl₂, and in an earlier test by 38 in VN."}, "notes": ["The spectrum is that of independent particles, without local fields or spin–orbit coupling. The free electrons' damping isn't calculated, but taken as 0.1 eV. The transitions between bands are smeared by 0.1 eV, and their lifetimes, which would smooth peaks and dips, are left out.", "A reflectance is a flat surface's at normal incidence, and the colour is that of its mirror reflection in daylight. They and ε are means over polarisations. The film is free-standing and has that mean ε, and the sunlight is AM1.5G. The sphere is far smaller than the wavelength, and a value for a range is a mean over photon energy.", "The lowest plasmon is taken as the first energy at which ε₁ rises through zero with an ε₂ under 2, or under 5 if that zero is sharp. The strongest peak of energy loss can lie far higher."], "values": {"unscreened_plasma_energy_of_free_electrons_eV": 3.58, "least_unscreened_plasma_energy_over_polarisations_eV": 2.7, "polarisation_of_plasmon_and_onset": "along a", "lowest_plasmon_eV": 1.46, "interband_onset_eV": null, "width_of_clear_window_above_plasmon_eV": 0.0, "reflectance_percent": {"450 nm": 41, "550 nm": 43, "633 nm": 42, "650 nm": 42}, "permittivity_at_633_nm": {"ε1": 9.3, "ε2": 13}, "interband_ε2": {"0.5 eV": 14, "0.75 eV": 12, "1 eV": 8.6, "1.25 eV": 6.1, "1.5 eV": 7.0, "2 eV": 13, "3 eV": 13, "5 eV": 8.9}, "colour_CIELAB": {"L*": 71, "a*": -1, "b*": 2, "C*": 2}, "sunlight_absorbed_by_an_opaque_piece_percent": 55, "daylight_through_a_10_nm_film_percent": 30, "width_of_hyperbolic_range_eV": 0.51, "absorption_of_a_small_sphere_in_water_um2_per_um3": {"400 to 700 nm": 12, "700 to 1350 nm": 8.3}, "mean_interband_ε2_from_800_to_2500_nm": 9.0}, "structure": {"cell": {"a": 3.856, "b": 5.782, "c": 11.444}, "sites": [["Sn", "4i", 0, 0, 0.1637], ["Se", "4j", 0.5, 0, 0.3353], ["S", "2b", 0, 0.5, 0.5]], "relaxed_in": "r²SCAN+rVV10", "starting_structure": "a calculated one from the Alexandria database"}, "ground_state": {"method": "r²SCAN+rVV10", "program": "dft", "energy_above_hull_meV_per_atom": 90, "magnetic_order": "none"}, "notes_on_the_results": {"notes": ["The free electrons' plasma energy is 3.58 eV (4.7 along a, 3.0 along b and 2.7 along c). The plasmon is given for light polarised along a, where the crystal conducts best. With the transitions between bands, the lowest plasmon lies at 1.46 eV, where that polarisation's ε₁ rises through zero and ε₂, with the free electrons' part, is 1.8. By axis, the lowest plasmons are: 1.46 eV along a, none under 8 eV (a zero at 0.68 eV is too damped) along b and none under 8 eV (a zero at 0.50 eV is too damped) along c.", "Up to 8 eV, the mean ε₂ of the transitions between bands has a local peak of 15 at 2.2 eV. For light polarised along a, the ε₂ of the transitions between bands is already over 1 at 0.3 eV, the lowest energy that is looked at, so no onset is given. But it falls under 1 higher up. Counting only energies below 5 eV, it stays there longest from 1.20 eV, and that stretch ends at 1.42 eV. It is over 1 at the plasmon, so no clear window, in which it would stay under 1, opens there.", "At 633 nm, by axis, ε is 8.0 + 6.1i along a, 18 + 16i along b and 2.2 + 16i along c. Depending on the polarisation, it reflects 30% along a, 47% along b and 48% along c, a contrast of 19 points by the unrounded values.", "Between 0.5 and 5 eV, a small sphere of it in water absorbs with its most prominent peak at 1.33 eV, where its cross-section for each volume is 29 μm² per μm³ and ε is −3.6 + 1.8i for the polarisation that absorbs most. By 5 eV that cross-section has risen further, to 65. The sphere's plasmon needs ε₁ near −3.5 and a small ε₂.", "From 0.88 eV to 1.39 eV the crystal is hyperbolic: ε₁ is negative for one polarisation and positive for another, and in both larger in size than ε₂. The loss matters least at 1.32 eV, where ε is −4.0 + 1.8i along a, 12 + 5.4i along b and 10 + 13i along c. Its lower end is set by the positive ε₁, and just beyond it ε is 7.5 + 7.6i along b. Its upper end is set by the negative ε₁, and just beyond it ε is −1.5 + 1.8i along a."]}, "run_times": {"this_property": ["r²SCAN+rVV10 single point with independent-particle optics (5 atoms, 480 k-points, 240-point k-mesh for the optics, 70 bands, k·p interpolation between the k-points): 44 s on 4 vCPUs (AMD EPYC)."]}}